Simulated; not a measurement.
{"formula": "ZrFeP", "space_group": "P4/nmm", "property": "magnetocrystalline anisotropy and orbital moments", "method": {"name": "r²SCAN with spin–orbit coupling, in the projected form, by second variation, summed by tetrahedra", "program": "dft", "known_error": "On 20 ferromagnetic metals in our tests, given their measured structures and orders, it had the measured easy direction for 16 and the anisotropy constant within a factor of two for 10, but another order can reverse its sign. r²SCAN has no unique form for spins that can tilt. On 60 random magnets with small cells, in the DFT code but with smearing, older PAW data and coarser k-meshes, the spin–orbit part in its multicollinear form, which we trust less, differed from the projected form's by a median of 21%, and had the other sign for 6. In the projected form, second variation came within 10% of self-consistent runs for 56 of the 58 of those that had both."}, "notes": ["The anisotropy is for 0 K, and includes the dipolar energy. We haven't tested the orbital moments against measurements.", "The remaining notes are on the crystal's structure and ground state.", "r²SCAN puts the magnetic metals Cr, Fe and Co too low in energy beside many of their compounds, so one that has been made can seem unstable, most of all where that element is among its competing phases.", "In square sheets of Fe in tetrahedra, r²SCAN gives moments that are too large, and often a gap. Real crystals with such sheets are mostly metals, with smaller moments or, as in FeSe and LiFeAs, no magnetic order.", "r²SCAN can give a metal moments that are too large, or that the real one lacks, and can choose the wrong order."], "values": {"anisotropy_constant_MJ_per_m3": -1.39, "anisotropy_energy_meV_per_magnetic_atom": -0.39, "easy_plane_at_right_angles_to": "c", "direction_is_clear_of_the_k_point_error": true, "orbital_moments_μB": {"spins along c": {"Zr": -0.005, "Fe": 0.055}, "spins along a": {"Zr": -0.006, "Fe": 0.059}}}, "structure": {"origin_choice": 2, "cell": {"a": 3.622, "c": 6.759}, "sites": [["Zr", "2c", 0.25, 0.25, 0.3532], ["Fe", "2a", 0.75, 0.25, 0], ["P", "2c", 0.25, 0.25, 0.7614]], "relaxed_in": "r²SCAN", "starting_structure": "a calculated one from the Alexandria database"}, "ground_state": {"method": "r²SCAN", "program": "dft", "energy_above_hull_meV_per_atom": 8, "magnetic_order": "antiferromagnetic"}, "notes_on_the_results": {"notes": ["In the calculated order, spins are parallel out to 5.73 Å, and opposed in all of the Fe–Fe pairs at 6.76 Å and in all at 7.23 Å. The real crystal's pattern can be another.", "Spin–orbit coupling is added to the collinear state by second variation. In r²SCAN the spin moments within atomic spheres are Zr ±0.11, Fe ±2.60 μB.", "The spins lie in the plane at right angles to c. Along c they cost 0.386 meV per magnetic atom more, so K = −1.39 MJ/m³, to within about 0.01 from the k-points and how they are summed.", "In meV per magnetic atom, the energy along a less that along c is made of −0.252 from spin–orbit coupling in second variation with smearing, +0.000 from removing the smearing and −0.134 from the dipolar fields between the atoms (without a sample's shape). Half the change in each element's spin–orbit energy is Zr −0.088, Fe −0.154, P −0.007. That splits what two elements cause together equally between them, and would add up to the first part if second order were exact.", "Orbital moments are means over a site's atoms, projected on orthogonalised (Löwdin) atomic orbitals, in second variation, and positive where parallel to the atom's spin.", "The dipolar part is summed over the spin density of the run without spin–orbit coupling. It leaves out each atom's field on itself, taking an atom to be all the points that lie nearest to it. With touching spheres as the atoms, it would be −0.133 meV per magnetic atom, in place of −0.134.", "In its projected form, r²SCAN sees the spin density only along the direction that is being tested, so a tilt of the spins away from that direction has no exchange field.", "The finest k-mesh has 1,600 points. The directions' energies are summed on it by tetrahedra, which have no smearing but converge more slowly with the k-mesh. The density, the spin and orbital moments and the elements' shares have a Gaussian smearing of 0.1 eV. The PAW data and the cutoff, of 561 eV, are the defaults of the DFT code."]}, "run_times": {"this_property": ["r²SCAN single point (12 atoms, 200 k-points, spin-polarised): 63 s on 4 vCPUs (Intel Xeon).", "NumPy and SciPy, dipolar sum over the spin density: 19 s on 4 vCPUs (Intel Xeon).", "r²SCAN single point with force-theorem magnetic anisotropy, continued from the converged state (12 atoms, 200 k-points, 1,600-point k-mesh for the non-self-consistent bands, spin-polarised): 10 min on 4 vCPUs (Intel Xeon).", "Together these used 45 vCPU-minutes."]}}